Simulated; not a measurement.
{"formula": "Ba4Ti3O10", "space_group": "Fmm2", "property": "point defect", "of": {"defect": "K on Ba's site", "site": ["Ba", "8c", 0, 0.2016, 0.0016]}, "method": {"name": "r²SCAN supercell at one k-point, searched from several starting structures in PBEsol, relaxed in VASP, given its energies by single points in our DFT code, corrected for its size, and set against HSE06's band edges", "program": "VASP 6.6.1 for the supercells' structures, with our DFT code for their energies, our DFT code for the band edges and the permittivity, and pydefect 0.10.1 for the correction", "known_error": "Twenty-four acceptors' levels were 0.26 eV from measured ones on average, and mostly too deep, and localised holes were up to 0.8 eV too deep; formation energies were 0.5 eV off for Schottky and Frenkel pairs, nearly all in halides, and a like calculation of neutral oxygen vacancies was 0.8 eV off. All those tests but the oxygen vacancies' had VASP's energies for the supercells, and not our DFT code's. The cells weren't relaxed again in our DFT code, which would usually change the energies only slightly."}, "notes": ["This K has no valence electron left to give once the defect's charge is −1, so at +1 the further holes are on the host's atoms. Only the nearest neighbours are listed, so longer bonds may be left out. In such a compound of Ti, HSE06's gap may be too wide as well as too narrow, and the levels' depths err with it. The edges' error also passes into the formation energies of charged states, and of those with a shallow or localised carrier.", "The remaining notes are on the crystal's structure and ground state.", "The gap in r²SCAN is typically 20 to 30% too narrow, by our tests."], "caution": "Some of these results are doubtful; see the notes after them.", "structure": {"cell": {"a": 5.701, "b": 29.168, "c": 5.722}, "sites": [["Ba", "8c", 0, 0.0677, 0], ["Ba", "8c", 0, 0.2016, 0.0016], ["Ti", "4a", 0, 0, 0.4855], ["Ti", "8c", 0, 0.1374, 0.4879], ["O", "8c", 0, 0.068, 0.5158], ["O", "8c", 0, 0.2036, 0.5152], ["O", "8d", 0.244, 0, 0.2691], ["O", "16e", 0.2446, 0.1369, 0.2669]], "relaxed_in": "r²SCAN", "starting_structure": "a calculated one from the Materials Project"}, "values": {"host_band_gap_eV": 3.84, "stable_charges": null, "transition_levels": [{"charges": "+1/0", "above_valence_band_eV": null, "below_conduction_band_eV": null}, {"charges": "0/-1", "above_valence_band_eV": null, "below_conduction_band_eV": null}], "formation_energy_with_fermi_level_at_valence_band_top_eV": {"+1": null, "0": null, "-1": 1.95}, "formation_energy_with_fermi_level_in_mid_gap_eV": 0.03, "growth_for_these_energies": {"favours_the_defect": "most", "chemical_potentials_from_elements_at_0_K_eV": {"K": -1.88, "Ba": -4.86}, "in_equilibrium_with": ["O₂ gas at 1000 K and 1 bar", "solid Ba₂TiO₄ from the Materials Project", "solid K₂TiO₃ from the Materials Project"]}, "unpaired_electrons": {"+1": null, "0": 1, "-1": 0}}, "ground_state": {"method": "r²SCAN", "program": "our DFT code", "energy_above_hull_meV_per_atom": 3, "magnetic_order": "none"}, "notes_on_the_results": {"notes": ["Charges from +1 to −1 were calculated, in a supercell of 85 atoms whose images lie 9.0 Å apart. There, at one mean-value k-point, away from Γ, VASP relaxed ten defect structures with PBEsol, and then, with r²SCAN, the best at each charge that the defect held. A relaxation stops, often at its first step in the second functional, once it is predicted to gain under 4 meV more in the first or 8 meV in the second, and that gain is counted. One that runs out of steps may have up to 50 meV left. The size correction (after Kumagai and Oba) uses a static permittivity of 29 to 44 by axis. Of two sites it is on the one that is lowest at a charge of −1, by 0.56 eV in PBEsol. Its other charges were started only there, and on another site its levels may differ.", "Aligned by the mean electrostatic potential, HSE06's valence-band top lies 0.72 eV below r²SCAN's, and its conduction-band bottom 0.43 eV above r²SCAN's, whose gap is 2.69 eV with the supercell's settings. Unless it is said below, a deep level stays put while those edges move, so its depth changes by that edge's shift.", "The formation energies and levels are from single points in our DFT code with r²SCAN, at the same k-point, on the structures that VASP relaxed: the perfect cell's and the defect's at charges of +1 and −1, and also as the trapped hole distorts it. The elements' energies are our DFT code's too, as the chemical potentials are. The structures, the spins, the orbitals that decide which states count and the relaxation that follows a capture are VASP's. So are r²SCAN's own gap and band edges above, and the energy by which the perfect crystal traps a carrier, which therefore compares only roughly with the energies here.", "At a charge of −1, it has 9 O at 2.76 to 2.98 Å and 1 Ti at 3.34 Å, where Ba had 9 O at 2.73 to 2.94 Å and 1 Ti at 3.35 Å. At a charge of +1, it has 8 O at 2.57 to 2.89 Å, where Ba had 9 O at 2.73 to 2.94 Å (of which 1 O is now 3.32 Å away), and lies 0.3 Å off the site, and 2 O atoms have moved 0.6 to 0.7 Å off their sites, and two O have formed a bond of 1.53 Å. At a charge of 0 the defect has the localised hole. It is shared by two O, which close from 2.77 to 2.51 Å and hold 45% and 38% of its orbital.", "These energies put the crystal 3 meV per atom above its competing phases of other formulas, which is within the functional's error, so it is taken as level with them, which narrows the chemical potentials' range or fixes them.", "The following capture's numbers are only for information, and aren't settled, since the energy of one of its two charges isn't. At a charge of 0 the defect can capture an electron from the conduction-band bottom, which frees 3.30 eV. The atoms then move, by 2.2 amu^½ Å in mass-weighted distance, and give 1.06 eV to phonons, so the emission peaks at 2.24 eV. Of that relaxation, 0.28 eV is the correction for the cell's size, mostly for the ions' polarisation beyond it. The motion and its forces are only those within the cell. By the forces that set off that motion, the phonons' mean energy is 53 meV, and so the Huang–Rhys factor is 20. That makes the band 0.56 eV wide at half its height in the cold, and 0.64 eV at 300 K. The two states' parabolas cross 1.2 eV up, which is the classical barrier to capture without light. Any error in HSE06's gap passes into these energies.", "A hole traps itself beside it by 0.50 eV, and in the perfect crystal by 0.42 eV, both by VASP, so the defect hardly binds it, and the energy and levels at a charge of 0 aren't counted.", "These numbers aren't settled, and are only for information. With the Fermi level at the valence-band top, the formation energy came out at 1.40 eV at a charge of 0. A localised carrier's energy is from an orbital of the distorted cell without it, and moves with its band edge from r²SCAN to HSE06.", "O₂ is taken as no richer than at 1000 K and 1 bar, and all else is at 0 K. With the Fermi level less than 1.90 eV below the conduction-band bottom its energy is below zero, so it would form until it had pushed the Fermi level back.", "With two or more holes, this defect may have a lower structure than the search found, since two O atoms can then bond, and not every pair was tried. So the values that this is likeliest to change aren't given, and the others are for the structures that were found."]}, "run_times": {"this_property": ["Our DFT code, r²SCAN single point, 5 runs: from 17 s (17 atoms, 40 k-points) to 3.2 min (85 atoms, 1 k-point, charged cell) on 4 vCPUs, summing to 5.2 min.", "Our DFT code, HSE06 single point with band energies (17 atoms, 49 k-points, bands at 4 k-points): 2.2 min on 16 vCPUs (AMD EPYC).", "Our DFT code, r²SCAN single point with band energies, 2 runs (17 atoms, 81 k-points): 24 s (bands at 4 k-points) and 32 s (bands at 15 k-points) on 4 vCPUs.", "Our DFT code, r²SCAN DFPT Γ-point phonons, permittivity and Born charges with their ground state (17 atoms, 60 k-points, further k-points of its own for the field's response): 45 s on 16 vCPUs (AMD EPYC).", "pydefect, finite-size charge corrections, 19 runs: 2 to 5 s each on 4 vCPUs (AMD EPYC), summing to 65 s.", "Its runs, timed or not, include those on the perfect crystal, and any on an element, but not those behind its hull of competing phases."]}}